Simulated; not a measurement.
{"formula": "VFeIrGa", "space_group": "F-43m", "property": "Mössbauer parameters", "of": {"nucleus": "193Ir"}, "method": {"name": "r²SCAN", "program": "dft", "known_error": "These runs use the DFT code's usual PAW data, as the ground state did."}, "notes": ["The hyperfine field rests on the calculated magnetic order, leaves out its orbital and dipolar parts, which can be as large, and isn't given as a value. It has hardly been tested at this nucleus, and may be several times off.", "Spin–orbit coupling is left out, which can move the gradients at and beside Ir. In our tests it moved some heavy elements' by next to nothing, and Bi's in Bi₂Se₃ by over half.", "The gradients are those of the magnetic state, whose order, uneven filling of the orbitals or slight distortion can give a site a gradient or an asymmetry that the structure's symmetry forbids.", "The remaining notes are on the crystal's structure and ground state.", "r²SCAN puts the magnetic metals Cr, Fe and Co too low in energy beside many of their compounds, so one that has been made can seem unstable, most of all where that element is among its competing phases.", "r²SCAN can give a metal moments that are too large, or that the real one lacks, and can choose the wrong order."], "caution": "The crystal's structure or ground state is in some doubt; see the notes after the results.", "structure": {"cell": {"a": 5.95}, "sites": [["V", "4a", 0, 0, 0], ["Fe", "4c", 0.25, 0.25, 0.25], ["Ir", "4d", 0.75, 0.75, 0.75], ["Ga", "4b", 0.5, 0.5, 0.5]], "relaxed_in": "r²SCAN", "starting_structure": "a calculated one from the Open Quantum Materials Database"}, "values": {"sites": {"Ir": {"isomer_shift_mm_per_s": 0.76, "quadrupole_splitting_mm_per_s": -0.12, "Vzz_1e21_V_per_m2": -0.8, "asymmetry": 0, "Vzz_axis": "along ⟨100⟩", "contact_hyperfine_field_T": null}}}, "ground_state": {"method": "r²SCAN", "program": "dft", "energy_above_hull_meV_per_atom": 14, "magnetic_order": "antiferromagnetic"}, "notes_on_the_results": {"notes": ["The parameters are for atoms at rest. Velocities are for the γ ray of 73 keV. The splitting has the sign of eQVzz, for the ground level's tabulated quadrupole moment Q of +751 mb (Stone, IAEA, INDC(NDS)-0833, 2021).", "At Ir, a coarser mesh of k-points changes the quadrupole splitting by 0.01 mm/s.", "At Ir the calculation gives a contact hyperfine field of size 18.3 T.", "By Löwdin's projections in the DFT code, Ir's d orbitals hold 8.04 electrons, and dxy + dx²−y² − (dxz + dyz)/2 − dz² is −0.02, with z along the axis of Vzz. These counts move charge from anions to cations, so they compare only between sites with like neighbours, and to about 0.03 electron. A positive imbalance makes Vzz more positive, but uneven p orbitals, which aren't counted, often outweigh it.", "The isomer shift is against Ir metal, from the density at the nucleus by a straight line that is fitted to the measured shifts of 7 sites. So few sites make the known error itself unsure, and five of them are complex ions, which we calculated in salts of our own choice.", "The structure's symmetry would allow no gradient at Ir, but the magnetic order, or a distortion too slight to be shown, breaks that symmetry.", "The remaining notes are on the crystal's structure and ground state.", "In its magnetic order, a distortion strains the crystal by up to 2.2%, which is averaged out in the structure that is given."]}, "run_times": {"this_property": ["r²SCAN single point with electric field gradients (8 atoms, 3,600 k-points, spin-polarised): 2.2 min on 16 vCPUs (Intel Xeon).", "r²SCAN single point with electric field gradients on a coarser k-mesh as a check (8 atoms, 1,694 k-points, spin-polarised): 2.1 min on 4 vCPUs (Intel Xeon).", "r²SCAN single point (8 atoms, 810 k-points, spin-polarised): 2.5 min on 4 vCPUs (Intel Xeon).", "Together these used 53 vCPU-minutes."]}}